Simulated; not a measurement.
{"material": "amorphous SiO₂/largely crystalline HfO₂ with an oxide layer of 50% B and 50% V", "family": "dipole layers between amorphous silica and largely crystalline hafnia", "design": {"dopant": "B", "codopant": "V", "share": 50}, "added_cations_1e14_per_cm2": {"B": 3.63, "V": 3.63}, "method": "Learned potentials made this structure. NEP89 quenched the two films, and PET-MAD relaxed them, and then, with every mass set to 25 u, melted the middle of the stack at 5000 K, held it at 3200 K for 4.5 ps, cooled it to 1400 K in 9 ps and then to 100 K, and relaxed it. r²SCAN at 500 eV (PAW, Γ point, dipole correction) then relaxed it for up to 12 steps, towards 0.12 eV/Å. Atoms tagged 0 stayed where the potentials put them, and those tagged 2 moved as one body. The undoped stacks' and crystalline oxides' values were calculated beforehand in the DFT code, with the same PAW files. A threshold shift is the vacuum step of a blank, which is the same stack with a layer of HfO₂, less this stack's.", "check_against_measurements": "This method missed its check: for six elements, differences between mean shifts were 0.32 V off, where 0.25 was allowed and predicting no change gives 0.44. That supports a large change's direction, and not its size. The other quantities are unchecked. No measured shift was compared for B. No measured shift was compared for V.", "limits": "There is no silicon channel, gate metal or fixed charge, and the layer was put at the interface by hand. The potentials have no explicit long-range electrostatics. PET-MAD's energies favour large dipoles more than r²SCAN's do, so it probably exaggerates differences between layers. The slab's free faces can set its gap. The melt's height is fixed by an assumed volume for each oxide, which the added thickness mostly repeats.", "note": "This is one small glass. Its step scatters from glass to glass by 0.6 to 1.2 V, depending on the layer, so only the mean of many is a prediction. A state's shares are as the DFT code divides it among the atoms, and another division would give other shares.", "zero_of_the_shifts": "The blank only adds HfO₂ to HfO₂, which should shift nothing, yet its vacuum step lies 0.26 ± 0.05 V from that of the stack with no layer, for an unknown cause. So the zero of these shifts is unsure by about that much, and those from the blank were mostly more negative than the measured ones. This layer's mean shift is negative from the blank and positive from the stack with no layer, so the calculation doesn't show which way it moves a threshold.", "threshold_shift_of_all_cells_V": {"mean": -0.164, "standard_error": 0.074, "cells": 119, "mean_from_the_stack_with_no_layer": 0.111}, "r2SCAN": {"vacuum_step_hafnia_less_silica_eV": -1.163, "slab_gap_eV": 2.15, "highest_filled_state_shares": {"O": 0.93, "Si": 0.0, "Hf": 0.04, "V": 0.01, "B": 0.03}, "lowest_empty_state_shares": {"O": 0.27, "Si": 0.01, "Hf": 0.03, "V": 0.69, "B": 0.0}, "threshold_shift_V": -0.742, "largest_force_left_eV_per_angstrom": 0.112, "dopants": {"B": {"effective_coordination_number": 3.15, "oxygen_bond_angstrom": 1.391, "share_of_its_oxygens_on_Si": 0.2, "share_of_its_oxygens_on_Hf": 0.3}, "V": {"effective_coordination_number": 3.68, "oxygen_bond_angstrom": 1.699, "share_of_its_oxygens_on_Si": 0.25, "share_of_its_oxygens_on_Hf": 0.44}}, "Si_O_Si_bridges": 45, "oxygens_on_one_Si": 6, "O_O_bonds": 0}, "structure_from_the_learned_potentials": {"cell_angstrom": [10.5, 10.5, 30.0], "elements": "O O O O O Si O Si O O O O Si O Si O Si O Si O O O O Si O Si Si Si O Si O O O Si O Si Si O Si Si O O Si O O Si O Si O O O O O O O Si Si O O O O Si O O O O O O Si O O Si O Hf O O O O Hf Hf O O Hf O O Hf O O Hf O Hf O O O O O Hf O Hf O O O O O O O Hf O O O Hf Hf Hf O O Hf O Hf Hf O O O Hf Hf Hf O O O O O O Hf Hf Hf O O Hf O O O O O O Hf V B O O O O O O O V O B O O O O O O V B V B O O", "tags": "000101110101011001100000000101101110000000101101110011000101111110111101122221211211221121212222121122221221211221121212221111222112111211111212111111111111111111111111", "positions_angstrom": [[1.98, 3.914, 8.219], [7.871, 2.614, 8.337], [5.545, 5.747, 6.841], [5.309, 8.026, 10.691], [4.013, 0.08, 6.261], [2.949, 2.079, 11.573], [3.557, 3.32, 10.699], [0.922, 4.158, 12.064], [9.98, 6.447, 5.459], [9.064, 1.708, 14.02], [4.756, 4.007, 8.609], [6.089, 0.88, 11.258], [0.583, 4.335, 8.949], [7.32, 9.578, 9.926], [3.774, 7.5, 10.721], [0.914, 9.46, 9.199], [7.845, 2.907, 6.722], [1.533, 2.657, 12.098], [2.331, 10.127, 9.693], [8.814, 4.104, 6.201], [8.344, 1.584, 5.887], [6.611, 7.559, 8.518], [1.002, 4.284, 5.806], [5.262, 9.753, 6.877], [1.362, 9.98, 6.685], [8.335, 0.04, 6.409], [10.143, 5.045, 6.3], [7.975, 0.5, 13.836], [5.351, 8.254, 6.254], [6.979, 4.403, 11.548], [2.323, 0.732, 16.968], [2.798, 0.661, 8.513], [10.097, 4.013, 13.032], [7.573, 0.251, 10.991], [8.143, 9.86, 14.952], [9.176, 7.733, 6.098], [5.084, 4.227, 7.039], [10.095, 8.07, 7.394], [2.203, 3.553, 6.631], [0.196, 9.522, 7.75], [6.27, 3.27, 6.471], [4.989, 9.603, 8.464], [5.705, 1.732, 12.598], [9.394, 0.018, 7.664], [8.635, 1.342, 10.459], [4.331, 4.583, 10.034], [2.123, 1.965, 6.326], [2.247, 6.646, 13.217], [8.186, 10.265, 12.402], [5.713, 4.968, 10.76], [6.756, 10.362, 6.748], [8.835, 9.25, 5.48], [3.556, 6.032, 10.009], [6.432, 1.044, 13.876], [10.26, 2.956, 9.122], [2.582, 0.539, 6.913], [6.294, 7.138, 6.971], [3.017, 8.704, 9.99], [7.734, 7.048, 6.29], [3.241, 7.414, 12.234], [8.198, 3.956, 10.571], [9.422, 3.259, 14.329], [7.421, 5.539, 12.625], [2.021, 5.117, 12.76], [2.534, 0.627, 10.958], [10.331, 5.324, 7.902], [4.093, 1.797, 12.708], [0.721, 4.772, 10.537], [8.752, 2.722, 9.657], [6.472, 3.137, 12.41], [3.7, 4.014, 6.223], [6.029, 8.743, 9.436], [5.16, 0.952, 17.0], [1.876, 7.383, 23.013], [5.374, 0.7, 24.541], [0.126, 1.013, 22.714], [5.373, 3.507, 24.478], [5.437, 4.842, 14.424], [8.877, 2.132, 23.008], [5.468, 1.212, 19.246], [9.101, 0.373, 17.234], [1.874, 0.7, 24.536], [3.631, 3.866, 20.398], [8.851, 10.154, 20.621], [5.377, 8.76, 24.487], [5.377, 7.384, 23.017], [9.198, 7.13, 14.497], [2.038, 10.178, 20.568], [3.627, 10.048, 24.112], [1.96, 7.638, 20.862], [0.128, 10.05, 24.11], [7.223, 5.264, 18.784], [3.625, 1.014, 22.72], [8.876, 5.947, 24.538], [5.371, 5.946, 24.54], [7.13, 8.792, 22.535], [1.882, 6.486, 19.137], [0.126, 6.266, 22.718], [8.7, 1.078, 19.113], [5.347, 7.62, 20.83], [1.874, 5.946, 24.534], [3.625, 6.267, 22.718], [1.872, 3.507, 24.473], [7.125, 6.268, 22.725], [10.383, 3.438, 15.66], [3.619, 3.536, 22.523], [0.123, 4.796, 24.103], [5.338, 10.209, 20.719], [0.125, 8.787, 22.532], [8.042, 3.967, 14.802], [2.077, 1.164, 19.069], [3.622, 4.797, 24.104], [5.374, 2.132, 23.011], [0.198, 0.464, 19.182], [9.644, 2.978, 18.503], [7.127, 10.05, 24.116], [5.449, 2.41, 20.919], [1.874, 2.132, 23.005], [7.088, 9.06, 20.447], [1.879, 8.758, 24.482], [8.874, 3.508, 24.477], [0.121, 3.538, 22.52], [0.055, 3.722, 20.46], [5.497, 6.353, 19.065], [0.183, 9.221, 20.444], [7.133, 7.739, 18.953], [7.124, 3.541, 22.525], [7.126, 1.017, 22.727], [8.877, 8.759, 24.49], [0.749, 7.311, 13.316], [3.565, 7.826, 18.803], [7.124, 4.797, 24.109], [7.181, 3.853, 20.356], [3.701, 8.995, 20.463], [8.844, 7.647, 20.86], [8.88, 0.701, 24.538], [8.828, 6.624, 19.096], [1.764, 2.41, 20.752], [9.035, 5.026, 20.459], [3.916, 8.803, 16.554], [1.644, 4.953, 20.485], [3.634, 8.79, 22.531], [8.901, 2.398, 20.87], [8.877, 7.386, 23.018], [3.822, 10.464, 16.993], [2.037, 6.702, 15.758], [4.958, 6.746, 17.206], [8.821, 7.756, 16.801], [0.265, 9.49, 15.688], [2.489, 6.868, 17.028], [0.144, 5.343, 18.179], [7.04, 10.426, 18.916], [3.774, 10.366, 18.791], [6.943, 5.271, 14.326], [3.589, 5.323, 19.023], [8.41, 7.134, 15.633], [1.559, 3.078, 17.894], [2.892, 6.722, 14.705], [7.193, 6.555, 15.536], [7.079, 2.452, 18.921], [0.685, 6.523, 15.576], [5.443, 4.873, 20.587], [9.283, 9.517, 16.254], [0.052, 7.028, 14.455], [0.165, 3.755, 17.385], [3.85, 7.54, 17.284], [3.766, 2.42, 19.035], [0.149, 7.805, 18.998]]}, "structure_after_r2SCAN": {"cell_angstrom": [10.5, 10.5, 30.0], "elements": "O O O O O Si O Si O O O O Si O Si O Si O Si O O O O Si O Si Si Si O Si O O O Si O Si Si O Si Si O O Si O O Si O Si O O O O O O O Si Si O O O O Si O O O O O O Si O O Si O Hf O O O O Hf Hf O O Hf O O Hf O O Hf O Hf O O O O O Hf O Hf O O O O O O O Hf O O O Hf Hf Hf O O Hf O Hf Hf O O O Hf Hf Hf O O O O O O Hf Hf Hf O O Hf O O O O O O Hf V B O O O O O O O V O B O O O O O O V B V B O O", "tags": "000101110101011001100000000101101110000000101101110011000101111110111101122221211211221121212222121122221221211221121212221111222112111211111212111111111111111111111111", "positions_angstrom": [[1.98, 3.914, 8.219], [7.871, 2.614, 8.337], [5.545, 5.747, 6.841], [5.331, 8.055, 10.697], [4.013, 0.08, 6.261], [2.986, 2.097, 11.586], [3.605, 3.338, 10.721], [0.974, 4.192, 12.079], [9.98, 6.447, 5.459], [9.128, 1.775, 14.019], [4.756, 4.007, 8.609], [6.121, 0.892, 11.282], [0.583, 4.335, 8.949], [7.336, 9.588, 9.935], [3.803, 7.517, 10.739], [0.914, 9.46, 9.199], [7.845, 2.907, 6.722], [1.583, 2.69, 12.121], [2.329, 10.138, 9.705], [8.814, 4.104, 6.201], [8.344, 1.584, 5.887], [6.611, 7.559, 8.518], [1.002, 4.284, 5.806], [5.262, 9.753, 6.877], [1.362, 9.98, 6.685], [8.335, 0.04, 6.409], [10.143, 5.045, 6.3], [8.047, 0.56, 13.85], [5.351, 8.254, 6.254], [7.004, 4.419, 11.565], [2.446, 0.912, 17.043], [2.798, 0.661, 8.513], [10.176, 4.069, 13.079], [7.6, 0.258, 11.006], [8.261, 9.954, 14.994], [9.176, 7.733, 6.098], [5.084, 4.227, 7.039], [10.095, 8.07, 7.394], [2.203, 3.553, 6.631], [0.196, 9.522, 7.75], [6.27, 3.27, 6.471], [4.989, 9.603, 8.464], [5.739, 1.748, 12.618], [9.394, 0.018, 7.664], [8.656, 1.335, 10.448], [4.366, 4.598, 10.04], [2.123, 1.965, 6.326], [2.34, 6.665, 13.257], [8.227, 10.298, 12.422], [5.758, 4.995, 10.747], [6.756, 10.362, 6.748], [8.835, 9.25, 5.48], [3.589, 6.05, 10.022], [6.494, 1.083, 13.892], [10.26, 2.956, 9.122], [2.582, 0.539, 6.913], [6.294, 7.138, 6.971], [3.011, 8.714, 10.03], [7.734, 7.048, 6.29], [3.335, 7.426, 12.272], [8.215, 3.944, 10.59], [9.518, 3.311, 14.379], [7.46, 5.547, 12.642], [2.084, 5.155, 12.755], [2.549, 0.656, 10.953], [10.331, 5.324, 7.902], [4.124, 1.796, 12.725], [0.745, 4.771, 10.54], [8.755, 2.72, 9.658], [6.461, 3.171, 12.425], [3.7, 4.014, 6.223], [6.047, 8.755, 9.434], [5.283, 1.1, 17.04], [2.018, 7.532, 23.077], [5.516, 0.849, 24.605], [0.268, 1.163, 22.778], [5.514, 3.656, 24.543], [5.549, 4.855, 14.512], [9.019, 2.282, 23.072], [5.6, 1.356, 19.303], [9.256, 0.411, 17.309], [2.015, 0.85, 24.6], [3.754, 4.02, 20.466], [8.984, 10.292, 20.673], [5.519, 8.91, 24.551], [5.519, 7.533, 23.081], [9.308, 7.186, 14.538], [2.182, 10.334, 20.639], [3.769, 10.198, 24.176], [2.095, 7.786, 20.917], [0.269, 10.2, 24.174], [7.36, 5.397, 18.857], [3.767, 1.164, 22.785], [9.018, 6.097, 24.602], [5.513, 6.096, 24.604], [7.272, 8.941, 22.6], [2.001, 6.635, 19.187], [0.267, 6.416, 22.783], [8.836, 1.206, 19.161], [5.472, 7.764, 20.883], [2.016, 6.096, 24.598], [3.767, 6.416, 22.782], [2.014, 3.657, 24.537], [7.267, 6.417, 22.789], [10.48, 3.469, 15.709], [3.761, 3.686, 22.587], [0.265, 4.946, 24.167], [5.465, 10.355, 20.78], [0.267, 8.937, 22.596], [8.141, 4.033, 14.841], [2.217, 1.312, 19.135], [3.764, 4.946, 24.169], [5.516, 2.282, 23.076], [0.335, 0.63, 19.27], [9.746, 3.117, 18.534], [7.269, 10.199, 24.181], [5.597, 2.551, 20.976], [2.016, 2.281, 23.069], [7.22, 9.204, 20.509], [2.021, 8.908, 24.546], [9.016, 3.658, 24.541], [0.262, 3.687, 22.584], [0.189, 3.844, 20.528], [5.638, 6.493, 19.128], [0.323, 9.374, 20.509], [7.279, 7.88, 19.019], [7.266, 3.69, 22.59], [7.268, 1.167, 22.791], [9.019, 8.909, 24.554], [0.863, 7.363, 13.376], [3.652, 7.987, 18.848], [7.266, 4.947, 24.174], [7.315, 3.984, 20.418], [3.833, 9.139, 20.52], [8.985, 7.788, 20.933], [9.022, 0.85, 24.602], [8.965, 6.759, 19.168], [1.909, 2.567, 20.822], [9.185, 5.153, 20.512], [3.994, 8.959, 16.609], [1.751, 5.104, 20.522], [3.776, 8.94, 22.595], [9.036, 2.533, 20.93], [9.019, 7.536, 23.082], [3.937, 10.625, 17.039], [2.154, 6.763, 15.813], [5.083, 6.922, 17.279], [8.911, 7.845, 16.822], [0.382, 9.535, 15.696], [2.61, 6.987, 17.072], [0.245, 5.485, 18.204], [7.168, 10.565, 18.978], [3.906, 10.51, 18.839], [7.04, 5.322, 14.365], [3.722, 5.486, 19.106], [8.504, 7.208, 15.662], [1.67, 3.244, 17.991], [2.994, 6.72, 14.747], [7.285, 6.628, 15.556], [7.212, 2.589, 18.979], [0.796, 6.589, 15.638], [5.578, 5.012, 20.645], [9.408, 9.589, 16.284], [0.164, 7.084, 14.513], [0.278, 3.892, 17.43], [3.958, 7.697, 17.348], [3.896, 2.571, 19.114], [0.269, 7.968, 19.052]]}, "run_times": ["melt and quench of 2 cells with the learned potential PET-MAD, 64 runs (168 atoms): 3,073 to 8,856 s each on 4 vCPUs (AMD EPYC, Intel Xeon).", "r²SCAN relaxation, 128 runs (168 atoms): 133 to 904 s each on 16 vCPUs (AMD EPYC, Intel Xeon).", "HSE06 single point, 4 runs (168 atoms): 426 to 1,150 s each on 16 vCPUs (AMD EPYC, Intel Xeon)."]}